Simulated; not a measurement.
{"formula": "SiC", "space_group": "R3m", "property": "self-trapping of a carrier as a small polaron", "of": {"carrier": "hole"}, "method": {"name": "r²SCAN supercell at one k-point, searched from several distortions in PBEsol, with the carrier's self-interaction avoided by taking its energy from an orbital of the distorted, neutral cell and its forces from a run with a twentieth of it", "program": "VASP 6.6.1, with our DFT code for the permittivities", "known_error": "In 34 cases in oxides and halides, of which only three were free holes, it agreed with measurement on whether a carrier traps itself."}, "notes": ["The supercell has 120 atoms, and its images lie 10.7 Å apart. In that cell, at one mean-value k-point, away from Γ, VASP relaxed three starting distortions with PBEsol, in which none bound the hole, and then the likeliest of them with r²SCAN. In r²SCAN, at that k-point, the undistorted cell's highest filled orbital is 88% on C and 12% on Si, counting only what lies within spheres about the atoms.", "Only a few of the crystal's bonds and sites were distorted, so a trap elsewhere isn't ruled out.", "The remaining notes are on the crystal's structure and ground state.", "The gap in r²SCAN is typically 20 to 30% too narrow, by our tests."], "caution": "Some of these results are doubtful; see the notes after them.", "values": {"trapping_energy_eV": 0.0}, "structure": {"cell": {"a": 3.078, "c": 37.775}, "sites": [["Si", "3a", 0, 0, 0], ["Si", "3a", 0, 0, 0.1334], ["Si", "3a", 0, 0, 0.2668], ["Si", "3a", 0, 0, 0.5334], ["Si", "3a", 0, 0, 0.7334], ["C", "3a", 0, 0, 0.05], ["C", "3a", 0, 0, 0.1833], ["C", "3a", 0, 0, 0.3167], ["C", "3a", 0, 0, 0.5835], ["C", "3a", 0, 0, 0.7835]], "relaxed_in": "r²SCAN", "starting_structure": "a calculated one from the Materials Project"}, "ground_state": {"method": "r²SCAN", "program": "our DFT code", "energy_above_hull_meV_per_atom": 0, "magnetic_order": "none"}, "notes_on_the_results": {"notes": ["No self-trapped hole was found. From the likeliest starting structure it spread too far to count as localised in both functionals, even when the forces that it exerts on the atoms were artificially increased. So the trapping energy is given as 0. A large polaron, wider than the cell, isn't ruled out.", "A starting distortion around a single atom was calculated for C, and for no other element. A lower state may have been missed, since the starting structures covered three of the five sites of C.", "The remaining notes are on the crystal's structure and ground state.", "Another structure of this formula is level with the crystal within the error of its estimate. The estimate rests on a stored DFT result in VASP's r²SCAN, shifted by a fit to the scale of our DFT code's r²SCAN. Only the shift depends on a structure that a learned potential relaxed."]}, "run_times": {"this_property": ["Our DFT code, r²SCAN single point (10 atoms, 121 k-points): 5 s on 4 vCPUs (AMD EPYC).", "Our DFT code, r²SCAN DFPT Γ-point phonons, permittivity and Born charges with their ground state (10 atoms, 121 k-points, 256-point k-mesh for the density and further k-points of its own for the field's response): 18 s on 16 vCPUs (AMD EPYC).", "pydefect, finite-size charge corrections: 2 s on 4 vCPUs (Intel Xeon)."]}}